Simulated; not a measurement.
{"formula": "Y2Rh3AuGe4", "space_group": "P-4m2", "property": "magnetic moments under pressure", "method": {"name": "r²SCAN, from cells of slightly less and more volume with the shape and atoms relaxed, at 0 K", "program": "dft", "known_error": "In our tests of r²SCAN on three strongly magnetic metals, the net moment's fall with pressure was within 12% of the measured one in two of them, but three times too small in YFe₂, and in 29 crystals whose d ln m/d ln V was 1 or more, another meta-GGA found no magnetic order in half, and typically differed by a factor of two in the rest."}, "notes": ["The values leave out spin–orbit coupling."], "caution": "The crystal's structure or ground state is in some doubt; see the notes after the results.", "values": {"log_moment_slope_with_log_volume": null, "hydrostatic_bulk_modulus_GPa": 138}, "structure": {"cell": {"a": 4.214, "c": 10.161}, "sites": [["Y", "2g", 0, 0.5, 0.26], ["Rh", "1a", 0, 0, 0], ["Rh", "2g", 0, 0.5, 0.6233], ["Au", "1b", 0.5, 0.5, 0], ["Ge", "1c", 0.5, 0.5, 0.5], ["Ge", "1d", 0, 0, 0.5], ["Ge", "2g", 0, 0.5, 0.8573]], "relaxed_in": "r²SCAN", "starting_structure": "a calculated one from the Alexandria database"}, "ground_state": {"method": "r²SCAN", "program": "dft", "energy_above_hull_meV_per_atom": 82, "magnetic_order": "ferromagnetic", "kind_of_order_is_decided_in_this_method": false}, "notes_on_the_results": {"notes": ["With 2% less and more volume (steps of 0.02 in ln V), and the shape and atoms relaxed, in the same magnetic order, the pressure changes by +2.88 and −2.64 GPa, which is a bulk modulus of 138 GPa. Each 1% of volume changes a by 0.44% and c by 0.12%.", "The moments are too weak for a slope, at 0.019 μB per atom. From the squeezed cell to the stretched one, the integral of the spin density's size is 0.000, 0.019 and 0.025 μB per atom.", "The remaining notes are on the crystal's structure and ground state.", "DFT often gives a metal weak moments that the real one lacks, so this one's may not be real."]}, "run_times": {"this_property": ["r²SCAN relaxation in a fixed cell, 6 runs (10 atoms, 486 k-points, spin-polarised): from 27 s (2 steps) to 2.6 min (4 steps) on 16 vCPUs, summing to 6.2 min."]}}